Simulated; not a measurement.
{"formula": "ScCoRh2B", "space_group": "P4/mmm", "property": "Bader charges", "method": {"name": "r²SCAN, with Bader's analysis of the density", "program": "our DFT code", "known_error": "In our tests on over 100 crystals, our DFT code's and VASP's mean charges of an element differed by 0.01 e in the median, and by about 0.3 e at most, in perchlorates, where our DFT code's match a calculation with all the electrons."}, "notes": ["A Bader charge is not an oxidation state: in a salt it's usually smaller, and in an alloy it also counts how the atoms share the space.", "Our own script averages the atoms' charges, and gives any maximum of the density on a bond between two like atoms of a non-metal or metalloid to those atoms.", "Electrons between the atoms, as in an electride, count as an atom's unless the density has a maximum there.", "The remaining notes are on the crystal's structure and ground state.", "r²SCAN puts the magnetic metals Cr, Fe and Co too low in energy beside many of their compounds, so one that has been made can seem unstable, most of all where that element is among its competing phases.", "r²SCAN can give a metal moments that are too large, or that the real one lacks, and can choose the wrong order."], "values": {"mean_charges_e": {"Sc": 1.67, "Co": -0.06, "Rh": -0.72, "B": -0.18}, "mean_basin_volumes_Å3": {"Sc": 10.1, "Co": 12.8, "Rh": 17.8, "B": 6.6}}, "structure": {"cell": {"a": 4.09, "c": 3.891}, "sites": [["Sc", "1a", 0, 0, 0], ["Co", "1c", 0.5, 0.5, 0], ["Rh", "2e", 0, 0.5, 0.5], ["B", "1d", 0.5, 0.5, 0.5]], "relaxed_in": "r²SCAN", "starting_structure": "a calculated one from the Alexandria database"}, "ground_state": {"method": "r²SCAN", "program": "our DFT code", "energy_above_hull_meV_per_atom": 51, "magnetic_order": "ferromagnetic"}, "run_times": {"this_property": ["Our DFT code, r²SCAN single point with Bader charges (5 atoms, 1,792 k-points, spin-polarised): 52 s on 4 vCPUs (AMD EPYC)."]}}